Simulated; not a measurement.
{"series": "Pairs of H in oxygen vacancies in amorphous In–Ga–Zn oxide (In:Ga:Zn = 10:1:1)", "what_changes": "the site, named by the metals about the O that was taken out", "about": "These values are gathered from the members' own records, and the series may have further members that aren't given here. A pair of members is compared in the methods that have both. The methods disagree on it if two put it in opposite orders, each by more than any stated margin, and it's otherwise too close to tell if one is within that margin. Signs are counted likewise. A percentage is null where the mean size is within the margin. Agreement between methods doesn't show that they're right.", "quantities": [{"quantity": "the level (+2/0) from the conduction edge, in eV", "methods_and_checks": ["Plane-wave PAW DFT, in periodic amorphous cells of about 72 metal atoms that a learned potential quenched and r²SCAN relaxed. r²SCAN found the structures, and the hybrids are single points there. DD-PBE0 has 1/ε∞ of exact exchange, and HISS is a double range-separated hybrid. \"HSE06, relaxed\" is no single point, but has each structure converged again in HSE06. At each charge DFT relaxed starting structures about the site, and for a full shell that stayed there a learned potential proposed more. The lowest form at the site was taken, which needn't be the lowest in the cell. Where hops were searched, it then settled, step by step, into any lower minimum that it reaches with its electrons kept, either over less than 0.2 eV or, if that minimum is no hop away, by a way no higher than its lowest hop. Values are for the settled form unless they say otherwise. At charge 0 only forms with both H on metals were searched, and others may lie lower. At +2, which was searched less widely, the pair is H₂, or one H on metal with a hydroxyl near it. A formation energy has the Fermi level at the conduction edge, counts O from ½O₂ and H from ½H₂ at rest, and has Kumagai and Oba's correction for a charge's images. A level (q/q′) is the Fermi level at which those charges tie. Levels are counted from the same method's conduction edge in the perfect cell, with its atoms at rest, so a negative one is in the gap and a positive one in the band. A site that has no such form, as one that traps nothing, has no value. From each method's conduction edge, 29 levels lay on average 0.57 eV higher in r²SCAN than in the RPA with G₀W₀'s edge, and 0.40 higher in HSE06 (19 and 14% of G₀W₀'s gap). DD-PBE0's and HISS's differed from the RPA's by 2 and 5% of it (root mean squares), though their gaps are 17% wider. In a larger sample r²SCAN's offset from the RPA was about 60% greater in Ga₂O₃ than in In-rich films, and HSE06's 35% (from seven and eight levels), so both probably understate a fall in levels with Ga. Shallow forms may ionise in a larger cell, and are commonest in films with little Ga. We found no measured thermodynamic level or formation energy of this defect in an amorphous film, so those and their trends with composition are unchecked. HSE06's gap of amorphous InGaZnO₄ is 21% under measured ones, and DD-PBE0's and HISS's are 8 to 9% over."], "members": [{"member": "cell 1, site 141 (In4)", "r²SCAN": 1.08, "DD-PBE0": 0.66, "HISS": 0.56}, {"member": "cell 2, site 77 (In2GaZn)", "r²SCAN": 1.38, "DD-PBE0": 0.99, "HISS": 0.95}, {"member": "cell 3, site 150 (In3Zn)", "r²SCAN": 0.89, "DD-PBE0": 0.54, "HISS": 0.6}, {"member": "cell 4, site 117 (In3)", "r²SCAN": 1.31, "DD-PBE0": 0.9, "HISS": 0.88}, {"member": "cell 5, site 176 (In2Ga)", "r²SCAN": 1.11, "DD-PBE0": 0.66, "HISS": 0.56}, {"member": "cell 6, site 122 (Ga2Zn)", "r²SCAN": 1.25, "DD-PBE0": 0.85, "HISS": 0.79}, {"member": "cell 7, site 116 (In3Ga)", "r²SCAN": 1.11, "DD-PBE0": 0.59, "HISS": 0.51}], "agreement": {"margin": 0.05, "all methods": {"on_each_member's_sign": {"agree": 7, "disagree": 0}, "on_each_pair's_order": {"agree": 14, "disagree": 1, "too_close_to_tell": 6}}, "DD-PBE0 against r²SCAN": {"on_each_member's_sign": {"agree": 7, "disagree": 0}, "on_each_pair's_order": {"agree": 16, "disagree": 0, "too_close_to_tell": 5}, "mean_difference": -0.42, "mean_absolute_difference_as_percent_of_the_mean_size": 36.2, "mean_absolute_difference_in_changes_between_members_as_percent_of_their_mean_size": 31.4}, "HISS against r²SCAN": {"on_each_member's_sign": {"agree": 7, "disagree": 0}, "on_each_pair's_order": {"agree": 15, "disagree": 1, "too_close_to_tell": 5}, "mean_difference": -0.469, "mean_absolute_difference_as_percent_of_the_mean_size": 40.3, "mean_absolute_difference_in_changes_between_members_as_percent_of_their_mean_size": 60.9}}}, {"quantity": "the level (+2/0) from the conduction edge once each charge has made the most downhill of its lowest few hops, if any, in eV", "methods_and_checks": ["Plane-wave PAW DFT, in periodic amorphous cells of about 72 metal atoms that a learned potential quenched and r²SCAN relaxed. r²SCAN found the structures, and the hybrids are single points there. DD-PBE0 has 1/ε∞ of exact exchange, and HISS is a double range-separated hybrid. \"HSE06, relaxed\" is no single point, but has each structure converged again in HSE06. At each charge DFT relaxed starting structures about the site, and for a full shell that stayed there a learned potential proposed more. The lowest form at the site was taken, which needn't be the lowest in the cell. Where hops were searched, it then settled, step by step, into any lower minimum that it reaches with its electrons kept, either over less than 0.2 eV or, if that minimum is no hop away, by a way no higher than its lowest hop. Values are for the settled form unless they say otherwise. At charge 0 only forms with both H on metals were searched, and others may lie lower. At +2, which was searched less widely, the pair is H₂, or one H on metal with a hydroxyl near it. A formation energy has the Fermi level at the conduction edge, counts O from ½O₂ and H from ½H₂ at rest, and has Kumagai and Oba's correction for a charge's images. A level (q/q′) is the Fermi level at which those charges tie. Levels are counted from the same method's conduction edge in the perfect cell, with its atoms at rest, so a negative one is in the gap and a positive one in the band. A site that has no such form, as one that traps nothing, has no value. From each method's conduction edge, 29 levels lay on average 0.57 eV higher in r²SCAN than in the RPA with G₀W₀'s edge, and 0.40 higher in HSE06 (19 and 14% of G₀W₀'s gap). DD-PBE0's and HISS's differed from the RPA's by 2 and 5% of it (root mean squares), though their gaps are 17% wider. In a larger sample r²SCAN's offset from the RPA was about 60% greater in Ga₂O₃ than in In-rich films, and HSE06's 35% (from seven and eight levels), so both probably understate a fall in levels with Ga. Shallow forms may ionise in a larger cell, and are commonest in films with little Ga. We found no measured thermodynamic level or formation energy of this defect in an amorphous film, so those and their trends with composition are unchecked. HSE06's gap of amorphous InGaZnO₄ is 21% under measured ones, and DD-PBE0's and HISS's are 8 to 9% over."], "members": [{"member": "cell 1, site 141 (In4)", "r²SCAN": 0.97, "DD-PBE0": 0.49, "HISS": 0.46}, {"member": "cell 2, site 77 (In2GaZn)", "r²SCAN": 1.38, "DD-PBE0": 0.99, "HISS": 0.95}, {"member": "cell 3, site 150 (In3Zn)", "r²SCAN": 0.67, "DD-PBE0": 0.29, "HISS": 0.41}, {"member": "cell 4, site 117 (In3)", "r²SCAN": 1.13, "DD-PBE0": 0.73, "HISS": 0.82}, {"member": "cell 5, site 176 (In2Ga)", "r²SCAN": 0.99, "DD-PBE0": 0.51, "HISS": 0.54}, {"member": "cell 6, site 122 (Ga2Zn)", "r²SCAN": 1.25, "DD-PBE0": 0.85, "HISS": 0.79}, {"member": "cell 7, site 116 (In3Ga)", "r²SCAN": 1.11, "DD-PBE0": 0.59, "HISS": 0.51}], "agreement": {"margin": 0.05, "all methods": {"on_each_member's_sign": {"agree": 7, "disagree": 0}, "on_each_pair's_order": {"agree": 15, "disagree": 0, "too_close_to_tell": 6}}, "DD-PBE0 against r²SCAN": {"on_each_member's_sign": {"agree": 7, "disagree": 0}, "on_each_pair's_order": {"agree": 19, "disagree": 0, "too_close_to_tell": 2}, "mean_difference": -0.436, "mean_absolute_difference_as_percent_of_the_mean_size": 40.7, "mean_absolute_difference_in_changes_between_members_as_percent_of_their_mean_size": 24.0}, "HISS against r²SCAN": {"on_each_member's_sign": {"agree": 7, "disagree": 0}, "on_each_pair's_order": {"agree": 15, "disagree": 0, "too_close_to_tell": 6}, "mean_difference": -0.431, "mean_absolute_difference_as_percent_of_the_mean_size": 40.3, "mean_absolute_difference_in_changes_between_members_as_percent_of_their_mean_size": 51.2}}}, {"quantity": "the formation energy at charge +2, in eV"}, {"quantity": "the formation energy at charge 0, in eV"}, {"quantity": "the energy of filling the same site's vacancy from H₂, from charge 0 to 0, for each H and with electrons at the conduction edge, in eV", "methods_and_checks": ["Plane-wave PAW DFT, in periodic amorphous cells of about 72 metal atoms that a learned potential quenched and r²SCAN relaxed. r²SCAN found the structures, and the hybrids are single points there. DD-PBE0 has 1/ε∞ of exact exchange, and HISS is a double range-separated hybrid. \"HSE06, relaxed\" is no single point, but has each structure converged again in HSE06. At each charge DFT relaxed starting structures about the site, and for a full shell that stayed there a learned potential proposed more. The lowest form at the site was taken, which needn't be the lowest in the cell. Where hops were searched, it then settled, step by step, into any lower minimum that it reaches with its electrons kept, either over less than 0.2 eV or, if that minimum is no hop away, by a way no higher than its lowest hop. Values are for the settled form unless they say otherwise. At charge 0 only forms with both H on metals were searched, and others may lie lower. At +2, which was searched less widely, the pair is H₂, or one H on metal with a hydroxyl near it. A formation energy has the Fermi level at the conduction edge, counts O from ½O₂ and H from ½H₂ at rest, and has Kumagai and Oba's correction for a charge's images. A level (q/q′) is the Fermi level at which those charges tie. Levels are counted from the same method's conduction edge in the perfect cell, with its atoms at rest, so a negative one is in the gap and a positive one in the band. A site that has no such form, as one that traps nothing, has no value. From each method's conduction edge, 29 levels lay on average 0.57 eV higher in r²SCAN than in the RPA with G₀W₀'s edge, and 0.40 higher in HSE06 (19 and 14% of G₀W₀'s gap). DD-PBE0's and HISS's differed from the RPA's by 2 and 5% of it (root mean squares), though their gaps are 17% wider. In a larger sample r²SCAN's offset from the RPA was about 60% greater in Ga₂O₃ than in In-rich films, and HSE06's 35% (from seven and eight levels), so both probably understate a fall in levels with Ga. Shallow forms may ionise in a larger cell, and are commonest in films with little Ga. We found no measured thermodynamic level or formation energy of this defect in an amorphous film, so those and their trends with composition are unchecked. HSE06's gap of amorphous InGaZnO₄ is 21% under measured ones, and DD-PBE0's and HISS's are 8 to 9% over."], "members": [{"member": "cell 1, site 141 (In4)", "r²SCAN": 0.27, "DD-PBE0": 0.34, "HISS": 0.26}, {"member": "cell 4, site 117 (In3)", "r²SCAN": 0.45, "DD-PBE0": 0.49, "HISS": 0.42}, {"member": "cell 5, site 176 (In2Ga)", "r²SCAN": 0.37, "DD-PBE0": 0.38, "HISS": 0.27}, {"member": "cell 6, site 122 (Ga2Zn)", "note": "The bare vacancy is shallow in r²SCAN.", "r²SCAN": 0.21, "DD-PBE0": 0.09, "HISS": -0.18}, {"member": "cell 7, site 116 (In3Ga)", "r²SCAN": -0.02, "DD-PBE0": -0.07, "HISS": -0.2}], "agreement": {"margin": 0.05, "all methods": {"on_each_member's_sign": {"agree": 3, "disagree": 1, "too_close_to_tell": 1}, "on_each_pair's_order": {"agree": 8, "disagree": 0, "too_close_to_tell": 2}}, "DD-PBE0 against r²SCAN": {"on_each_member's_sign": {"agree": 4, "disagree": 0, "too_close_to_tell": 1}, "on_each_pair's_order": {"agree": 9, "disagree": 0, "too_close_to_tell": 1}, "mean_difference": -0.01, "mean_absolute_difference_as_percent_of_the_mean_size": 22.0, "mean_absolute_difference_in_changes_between_members_as_percent_of_their_mean_size": 42.7}, "HISS against r²SCAN": {"on_each_member's_sign": {"agree": 3, "disagree": 1, "too_close_to_tell": 1}, "on_each_pair's_order": {"agree": 8, "disagree": 0, "too_close_to_tell": 2}, "mean_difference": -0.142, "mean_absolute_difference_as_percent_of_the_mean_size": 53.8, "mean_absolute_difference_in_changes_between_members_as_percent_of_their_mean_size": 82.7}}}, {"quantity": "the energy of filling the same site's vacancy from H₂, from charge +2 to 0, for each H and with electrons at the conduction edge, in eV", "methods_and_checks": ["Plane-wave PAW DFT, in periodic amorphous cells of about 72 metal atoms that a learned potential quenched and r²SCAN relaxed. r²SCAN found the structures, and the hybrids are single points there. DD-PBE0 has 1/ε∞ of exact exchange, and HISS is a double range-separated hybrid. \"HSE06, relaxed\" is no single point, but has each structure converged again in HSE06. At each charge DFT relaxed starting structures about the site, and for a full shell that stayed there a learned potential proposed more. The lowest form at the site was taken, which needn't be the lowest in the cell. Where hops were searched, it then settled, step by step, into any lower minimum that it reaches with its electrons kept, either over less than 0.2 eV or, if that minimum is no hop away, by a way no higher than its lowest hop. Values are for the settled form unless they say otherwise. At charge 0 only forms with both H on metals were searched, and others may lie lower. At +2, which was searched less widely, the pair is H₂, or one H on metal with a hydroxyl near it. A formation energy has the Fermi level at the conduction edge, counts O from ½O₂ and H from ½H₂ at rest, and has Kumagai and Oba's correction for a charge's images. A level (q/q′) is the Fermi level at which those charges tie. Levels are counted from the same method's conduction edge in the perfect cell, with its atoms at rest, so a negative one is in the gap and a positive one in the band. A site that has no such form, as one that traps nothing, has no value. From each method's conduction edge, 29 levels lay on average 0.57 eV higher in r²SCAN than in the RPA with G₀W₀'s edge, and 0.40 higher in HSE06 (19 and 14% of G₀W₀'s gap). DD-PBE0's and HISS's differed from the RPA's by 2 and 5% of it (root mean squares), though their gaps are 17% wider. In a larger sample r²SCAN's offset from the RPA was about 60% greater in Ga₂O₃ than in In-rich films, and HSE06's 35% (from seven and eight levels), so both probably understate a fall in levels with Ga. Shallow forms may ionise in a larger cell, and are commonest in films with little Ga. We found no measured thermodynamic level or formation energy of this defect in an amorphous film, so those and their trends with composition are unchecked. HSE06's gap of amorphous InGaZnO₄ is 21% under measured ones, and DD-PBE0's and HISS's are 8 to 9% over."], "members": [{"member": "cell 1, site 141 (In4)", "r²SCAN": 0.32, "DD-PBE0": -0.11, "HISS": -0.23}, {"member": "cell 2, site 77 (In2GaZn)", "r²SCAN": 0.95, "DD-PBE0": 0.52, "HISS": 0.41}, {"member": "cell 4, site 117 (In3)", "r²SCAN": 0.51, "DD-PBE0": 0.05, "HISS": -0.1}, {"member": "cell 5, site 176 (In2Ga)", "r²SCAN": 0.57, "DD-PBE0": 0.13, "HISS": -0.02}, {"member": "cell 6, site 122 (Ga2Zn)", "r²SCAN": 1.26, "DD-PBE0": 0.75, "HISS": 0.55}, {"member": "cell 7, site 116 (In3Ga)", "r²SCAN": 0.3, "DD-PBE0": -0.18, "HISS": -0.3}], "agreement": {"margin": 0.05, "all methods": {"on_each_member's_sign": {"agree": 2, "disagree": 3, "too_close_to_tell": 1}, "on_each_pair's_order": {"agree": 14, "disagree": 0, "too_close_to_tell": 1}}, "DD-PBE0 against r²SCAN": {"on_each_member's_sign": {"agree": 3, "disagree": 2, "too_close_to_tell": 1}, "on_each_pair's_order": {"agree": 14, "disagree": 0, "too_close_to_tell": 1}, "mean_difference": -0.458, "mean_absolute_difference_as_percent_of_the_mean_size": 70.3, "mean_absolute_difference_in_changes_between_members_as_percent_of_their_mean_size": 8.4}, "HISS against r²SCAN": {"on_each_member's_sign": {"agree": 2, "disagree": 3, "too_close_to_tell": 1}, "on_each_pair's_order": {"agree": 14, "disagree": 0, "too_close_to_tell": 1}, "mean_difference": -0.6, "mean_absolute_difference_as_percent_of_the_mean_size": 92.1, "mean_absolute_difference_in_changes_between_members_as_percent_of_their_mean_size": 15.4}}}, {"quantity": "the barrier of the lowest hop found at charge 0 (from two H on metals to one H on metal and a hydroxyl), in eV", "methods_and_checks": ["Plane-wave PAW DFT, in periodic amorphous cells of about 72 metal atoms that a learned potential quenched and r²SCAN relaxed. r²SCAN found the structures, and the hybrids are single points there. DD-PBE0 has 1/ε∞ of exact exchange, and HISS is a double range-separated hybrid. \"HSE06, relaxed\" is no single point, but has each structure converged again in HSE06. At each charge DFT relaxed starting structures about the site, and for a full shell that stayed there a learned potential proposed more. The lowest form at the site was taken, which needn't be the lowest in the cell. Where hops were searched, it then settled, step by step, into any lower minimum that it reaches with its electrons kept, either over less than 0.2 eV or, if that minimum is no hop away, by a way no higher than its lowest hop. Values are for the settled form unless they say otherwise. At charge 0 only forms with both H on metals were searched, and others may lie lower. At +2, which was searched less widely, the pair is H₂, or one H on metal with a hydroxyl near it. A hop moves an O or H by over 1.5 Å to another site, or changes what an H is bonded to. It keeps any trapped electrons at every minimum and saddle on its way, and in r²SCAN has a barrier back of at least 0.15 eV. Its barrier is r²SCAN's highest saddle over the start, with no zero-point energy or correction for images. Where it has several, those within 0.1 eV of that one were tested too, and some lower ones, as where its prefactor is large. Its rate adds the waiting time over any of them that lengthens the wait by a quarter or more in some method. An untested one may still be the slowest. A rate is along that one way, and counts no time in any minimum but the start. A hop's end may fall further. A single hop may be undone, so these aren't the activation energies of diffusion. A hop is a site's lowest of its sort in r²SCAN, even where the defect would sooner ionise. A site has no value where none of that sort was converged, and may have none where its search suggests a lower one, so those that have one needn't be typical. Nor has it one in a method in which the hop is shallow, with a filled level at its start or a counted saddle over the conduction edge or within 0.3 eV of it. Against the RPA at the same structures, 36 barriers of defects with H were on average 12% lower in r²SCAN, and 7 to 8% in HSE06 and DD-PBE0, while HISS's scattered by 12%. For 24 of bare vacancies, the root mean square difference was 5% in HSE06 and DD-PBE0, 10% in r²SCAN and 14% in HISS. Converged again in cells eight times as large, in r²SCAN at the lower cutoff, 61 barriers moved by 0.10 eV (root mean square; 12% of their mean), and most where the defect rearranges the film widely. Nine more had saddles whose filled level lay over r²SCAN's conduction edge or within 0.3 eV of it, and at least four of those ionised. Even with their electrons kept at the defect, the nine fell by 25% on average (17% in HSE06 at those structures), and two by over 75%. We found no measured barrier or rate that is known to be this defect's, so these values are unchecked. Models of films' anneals and transistors' drift that were built on like calculations have missed their tests against measurements."], "members": [{"member": "cell 1, site 141 (In4)", "DD-PBE0": 0.77, "HISS": 0.97}, {"member": "cell 2, site 77 (In2GaZn)", "note": "In r²SCAN it would probably ionise first.", "r²SCAN": 2.24, "DD-PBE0": 2.19, "HISS": 2.32}, {"member": "cell 3, site 150 (In3Zn)", "r²SCAN": 1.16, "DD-PBE0": 1.23, "HISS": 1.38}, {"member": "cell 4, site 117 (In3)", "DD-PBE0": 1.13, "HISS": 1.42}, {"member": "cell 5, site 176 (In2Ga)", "DD-PBE0": 1.85, "HISS": 2.03}], "agreement": {"margin": 0.05, "all methods": {"on_each_member's_sign": {"agree": 5, "disagree": 0}, "on_each_pair's_order": {"agree": 9, "disagree": 0, "too_close_to_tell": 1}}}}, {"quantity": "the barrier of the lowest hop found at charge 0 (from two H on metals to H₂), in eV", "methods_and_checks": ["Plane-wave PAW DFT, in periodic amorphous cells of about 72 metal atoms that a learned potential quenched and r²SCAN relaxed. r²SCAN found the structures, and the hybrids are single points there. DD-PBE0 has 1/ε∞ of exact exchange, and HISS is a double range-separated hybrid. \"HSE06, relaxed\" is no single point, but has each structure converged again in HSE06. At each charge DFT relaxed starting structures about the site, and for a full shell that stayed there a learned potential proposed more. The lowest form at the site was taken, which needn't be the lowest in the cell. Where hops were searched, it then settled, step by step, into any lower minimum that it reaches with its electrons kept, either over less than 0.2 eV or, if that minimum is no hop away, by a way no higher than its lowest hop. Values are for the settled form unless they say otherwise. At charge 0 only forms with both H on metals were searched, and others may lie lower. At +2, which was searched less widely, the pair is H₂, or one H on metal with a hydroxyl near it. A hop moves an O or H by over 1.5 Å to another site, or changes what an H is bonded to. It keeps any trapped electrons at every minimum and saddle on its way, and in r²SCAN has a barrier back of at least 0.15 eV. Its barrier is r²SCAN's highest saddle over the start, with no zero-point energy or correction for images. Where it has several, those within 0.1 eV of that one were tested too, and some lower ones, as where its prefactor is large. Its rate adds the waiting time over any of them that lengthens the wait by a quarter or more in some method. An untested one may still be the slowest. A rate is along that one way, and counts no time in any minimum but the start. A hop's end may fall further. A single hop may be undone, so these aren't the activation energies of diffusion. A hop is a site's lowest of its sort in r²SCAN, even where the defect would sooner ionise. A site has no value where none of that sort was converged, and may have none where its search suggests a lower one, so those that have one needn't be typical. Nor has it one in a method in which the hop is shallow, with a filled level at its start or a counted saddle over the conduction edge or within 0.3 eV of it. Against the RPA at the same structures, 36 barriers of defects with H were on average 12% lower in r²SCAN, and 7 to 8% in HSE06 and DD-PBE0, while HISS's scattered by 12%. For 24 of bare vacancies, the root mean square difference was 5% in HSE06 and DD-PBE0, 10% in r²SCAN and 14% in HISS. Converged again in cells eight times as large, in r²SCAN at the lower cutoff, 61 barriers moved by 0.10 eV (root mean square; 12% of their mean), and most where the defect rearranges the film widely. Nine more had saddles whose filled level lay over r²SCAN's conduction edge or within 0.3 eV of it, and at least four of those ionised. Even with their electrons kept at the defect, the nine fell by 25% on average (17% in HSE06 at those structures), and two by over 75%. We found no measured barrier or rate that is known to be this defect's, so these values are unchecked. Models of films' anneals and transistors' drift that were built on like calculations have missed their tests against measurements."], "members": [{"member": "cell 1, site 141 (In4)", "DD-PBE0": 1.48, "HISS": 1.67}, {"member": "cell 3, site 150 (In3Zn)", "HISS": 1.78}, {"member": "cell 4, site 117 (In3)", "r²SCAN": 0.93, "DD-PBE0": 1.03, "HISS": 1.14}, {"member": "cell 5, site 176 (In2Ga)", "DD-PBE0": 1.13, "HISS": 1.28}]}, {"quantity": "the barrier of the lowest hop found at charge 0 (H moves among the metals), in eV", "methods_and_checks": ["Plane-wave PAW DFT, in periodic amorphous cells of about 72 metal atoms that a learned potential quenched and r²SCAN relaxed. r²SCAN found the structures, and the hybrids are single points there. DD-PBE0 has 1/ε∞ of exact exchange, and HISS is a double range-separated hybrid. \"HSE06, relaxed\" is no single point, but has each structure converged again in HSE06. At each charge DFT relaxed starting structures about the site, and for a full shell that stayed there a learned potential proposed more. The lowest form at the site was taken, which needn't be the lowest in the cell. Where hops were searched, it then settled, step by step, into any lower minimum that it reaches with its electrons kept, either over less than 0.2 eV or, if that minimum is no hop away, by a way no higher than its lowest hop. Values are for the settled form unless they say otherwise. At charge 0 only forms with both H on metals were searched, and others may lie lower. At +2, which was searched less widely, the pair is H₂, or one H on metal with a hydroxyl near it. A hop moves an O or H by over 1.5 Å to another site, or changes what an H is bonded to. It keeps any trapped electrons at every minimum and saddle on its way, and in r²SCAN has a barrier back of at least 0.15 eV. Its barrier is r²SCAN's highest saddle over the start, with no zero-point energy or correction for images. Where it has several, those within 0.1 eV of that one were tested too, and some lower ones, as where its prefactor is large. Its rate adds the waiting time over any of them that lengthens the wait by a quarter or more in some method. An untested one may still be the slowest. A rate is along that one way, and counts no time in any minimum but the start. A hop's end may fall further. A single hop may be undone, so these aren't the activation energies of diffusion. A hop is a site's lowest of its sort in r²SCAN, even where the defect would sooner ionise. A site has no value where none of that sort was converged, and may have none where its search suggests a lower one, so those that have one needn't be typical. Nor has it one in a method in which the hop is shallow, with a filled level at its start or a counted saddle over the conduction edge or within 0.3 eV of it. Against the RPA at the same structures, 36 barriers of defects with H were on average 12% lower in r²SCAN, and 7 to 8% in HSE06 and DD-PBE0, while HISS's scattered by 12%. For 24 of bare vacancies, the root mean square difference was 5% in HSE06 and DD-PBE0, 10% in r²SCAN and 14% in HISS. Converged again in cells eight times as large, in r²SCAN at the lower cutoff, 61 barriers moved by 0.10 eV (root mean square; 12% of their mean), and most where the defect rearranges the film widely. Nine more had saddles whose filled level lay over r²SCAN's conduction edge or within 0.3 eV of it, and at least four of those ionised. Even with their electrons kept at the defect, the nine fell by 25% on average (17% in HSE06 at those structures), and two by over 75%. We found no measured barrier or rate that is known to be this defect's, so these values are unchecked. Models of films' anneals and transistors' drift that were built on like calculations have missed their tests against measurements."], "members": [{"member": "cell 1, site 141 (In4)", "DD-PBE0": 1.56, "HISS": 1.78}, {"member": "cell 2, site 77 (In2GaZn)", "note": "In r²SCAN it would probably ionise first.", "r²SCAN": 1.4, "DD-PBE0": 1.45, "HISS": 1.58}, {"member": "cell 3, site 150 (In3Zn)", "note": "Its H ends on the same metals.", "r²SCAN": 1.12, "DD-PBE0": 1.06, "HISS": 0.97}, {"member": "cell 4, site 117 (In3)", "r²SCAN": 0.79, "DD-PBE0": 0.77, "HISS": 0.81}, {"member": "cell 5, site 176 (In2Ga)", "r²SCAN": 0.86, "DD-PBE0": 0.84, "HISS": 0.91}, {"member": "cell 6, site 122 (Ga2Zn)", "r²SCAN": 0.7, "DD-PBE0": 0.72, "HISS": 0.75}], "agreement": {"margin": 0.05, "all methods": {"on_each_member's_sign": {"agree": 6, "disagree": 0}, "on_each_pair's_order": {"agree": 14, "disagree": 0, "too_close_to_tell": 1}}}}]}